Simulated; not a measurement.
{"formula": "TlSnSe3", "space_group": "P-1", "property": "Bader charges", "method": {"name": "r²SCAN+rVV10, with Bader's analysis of the density", "program": "our DFT code", "known_error": "In our tests on over 100 crystals, our DFT code's and VASP's mean charges of an element differed by 0.01 e in the median, and by about 0.3 e at most, in perchlorates, where our DFT code's match a calculation with all the electrons."}, "notes": ["Sites are numbered by element in the order of the structure's list, and are given only where an element's atoms differ by 0.05 e or more.", "A Bader charge is not an oxidation state: in a salt it's usually smaller, and in an alloy it also counts how the atoms share the space.", "Our own script averages the atoms' charges, and gives any maximum of the density on a bond between two like atoms of a non-metal or metalloid to those atoms.", "The values leave out spin–orbit coupling.", "The remaining notes are on the crystal's structure and ground state.", "Without spin–orbit coupling, a narrow gap in r²SCAN+rVV10 of a compound of Sb, Te, Hg or Tl can be too wide as well as too narrow."], "caution": "The crystal's structure or ground state is in some doubt; see the notes after the results.", "structure": {"cell": {"a": 6.889, "b": 6.429, "c": 8.446, "alpha": 115.3, "beta": 95.05, "gamma": 114.34}, "sites": [["Tl", "2i", 0.1051, 0.1601, 0.3522], ["Sn", "2i", 0.3066, 0.6132, 0.0822], ["Se", "2i", 0.0369, 0.4681, 0.7767], ["Se", "2i", 0.3361, 0.212, 0.0405], ["Se", "2i", 0.4181, -0.056, 0.6043]], "relaxed_in": "r²SCAN+rVV10", "starting_structure": "a calculated one, made by putting other elements into a structure from the Materials Project or the Crystallography Open Database and relaxing it with the learned potential PET-OMat"}, "values": {"mean_charges_e": {"Tl": 0.6, "Sn": 1.31, "Se": -0.64}, "charges_of_unlike_sites_e": {"Se1": -0.75, "Se2": -0.78, "Se3": -0.39}, "mean_basin_volumes_Å3": {"Tl": 31.9, "Sn": 18.6, "Se": 31.8}}, "ground_state": {"method": "r²SCAN+rVV10", "program": "our DFT code", "energy_above_hull_meV_per_atom": 30, "magnetic_order": "none"}, "notes_on_the_results": {"notes": ["The remaining notes are on the crystal's structure and ground state.", "The crystal's relaxation moved far from the starting structure."]}, "run_times": {"this_property": ["Our DFT code, r²SCAN+rVV10 single point with Bader charges (10 atoms, 144 k-points): 31 s on 16 vCPUs (Intel Xeon)."]}}